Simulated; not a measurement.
{"formula": "LiFeSiO4", "space_group": "Pc", "property": "dielectric response", "method": {"name": "r²SCAN+U (U = 2.5 eV on Fe) finite displacements for the vibrations and the Born charges, by forces and Berry phases, and HSE06 perturbation theory for the electronic permittivity, at 0 K, in its magnetic order", "program": "dft", "known_error": "In our tests of this method on magnetic insulators in which HSE06 gave a value, most of them with a U, the electronic permittivity was typically 5% from the measured one (12 crystals, whose mean errors reached 10%), and the static one typically 7% (15, many measured at room temperature, whose mean errors reached 21%)."}, "notes": ["Perturbation theory here doesn't take r²SCAN with spin, so the electronic permittivity is HSE06's, on the same structure.", "The indices and the reflectance, at normal incidence, hold well below the gap and above the vibrations, and the polarisability is by Clausius and Mossotti's relation. A single permittivity is a mean over directions, and the single index and the reflectance follow from the mean electronic permittivity. The principal indices are listed lowest first, and the birefringence is their spread.", "Tensors have x along a and y in the plane of a and b, and a Born tensor is that of the atom at its site's listed position, with a row for each direction of the field. An element's sites are numbered in the structure's order.", "The listed frequencies are harmonic, at Γ and transverse, with each degenerate set given once. Stability away from Γ wasn't calculated.", "The static permittivity is for a cell that keeps its shape, so it leaves out any part from a piezoelectric strain.", "The remaining notes are on the crystal's structure and ground state.", "In our tests on oxides, the gap in r²SCAN with a U missed measured ones by 0.5 eV on average, and was about as often too wide as too narrow.", "r²SCAN+U can choose the wrong magnetic order, or give one to a crystal that really has none."], "structure": {"cell": {"a": 4.966, "b": 5.541, "c": 7.764, "beta": 128.98}, "sites": [["Li", "2a", 0, 0.1655, 0], ["Fe", "2a", 0.2467, 0.336, 0.7478], ["Si", "2a", 0.7453, 0.3321, 0.251], ["O", "2a", 0.036, 0.1756, 0.473], ["O", "2a", 0.4001, 0.3614, 0.2317], ["O", "2a", 0.6331, 0.2065, 0.0235], ["O", "2a", 0.8987, 0.3979, 0.772]], "relaxed_in": "r²SCAN+U (U = 2.5 eV on Fe)", "starting_structure": "a calculated one from the Materials Project"}, "values": {"static_permittivity": 6.02, "electronic_permittivity": 2.98, "ionic_permittivity": 3.04, "refractive_index": 1.73, "principal_refractive_indices": [1.615, 1.76, 1.795], "birefringence": 0.18, "reflectance_below_the_gap": 0.071, "electronic_polarisability_Å3_per_formula_unit": 7.87, "static_permittivity_tensor": [[6.55, 0, -0.09], [0, 4.42, 0], [-0.09, 0, 7.09]], "electronic_permittivity_tensor": [[3.1, 0, 0.01], [0, 2.61, 0], [0.01, 0, 3.22]], "born_charges_e": [{"site": "Li", "mean": 1.07, "tensor": [[1.06, 0.13, -0.07], [0, 1.27, 0.09], [0.05, -0.05, 0.89]]}, {"site": "Fe", "mean": 2.78, "tensor": [[2.98, 0.38, -0.04], [0, 2.08, 0.06], [0.03, 0.04, 3.26]]}, {"site": "Si", "mean": 3.28, "tensor": [[3.49, 0.84, 0.18], [-0.26, 2.29, -0.05], [-0.13, -0.12, 4.06]]}, {"site": "O1", "mean": -1.84, "tensor": [[-1.11, -0.04, -0.02], [0.13, -1.59, 0.02], [-0.02, -0.01, -2.81]]}, {"site": "O2", "mean": -1.72, "tensor": [[-2.42, 0.54, -0.08], [0.5, -1.47, -0.1], [-0.08, -0.1, -1.27]]}, {"site": "O3", "mean": -1.83, "tensor": [[-1.45, 0.01, -0.04], [0.27, -1.19, -0.02], [0, 0.02, -2.84]]}, {"site": "O4", "mean": -1.74, "tensor": [[-2.54, 0.82, 0.07], [0.35, -1.4, 0.07], [0.14, 0.11, -1.28]]}], "infrared_active_frequencies_cm-1": [121, 149, 150, 182, 192, 215, 230, 255, 263, 291, 299, 320, 360, 385, 387, 398, 405, 412, 450, 452, 465, 497, 504, 517, 523, 527, 552, 584, 608, 615, 634, 853, 863, 863, 875, 876, 880, 893, 947], "permittivity_that_each_adds": [0.0, 0.0, 0.0, 0.04, 0.0, 0.05, 0.22, 0.0, 0.01, 0.02, 0.29, 0.0, 0.01, 0.0, 0.1, 0.01, 0.31, 0.1, 0.12, 0.28, 0.01, 0.03, 0.22, 0.0, 0.13, 0.22, 0.01, 0.02, 0.0, 0.13, 0.04, 0.0, 0.0, 0.14, 0.01, 0.28, 0.18, 0.0, 0.07], "other_optical_frequencies_cm-1": [], "highest_polar_longitudinal_frequency_cm-1": 1025}, "ground_state": {"method": "r²SCAN+U", "program": "dft", "energy_above_hull_meV_per_atom": 82, "magnetic_order": "antiferromagnetic"}, "notes_on_the_results": {"notes": ["Of the 3.04 that the ions add to the mean permittivity, 0.31 comes from the vibration at 405 cm⁻¹ (kinetic energy 60% Li and 32% O), 0.29 from that at 299 cm⁻¹ (48% Fe, 35% O and 14% Si) and 0.28 from that at 876 cm⁻¹ (59% O and 41% Si). The lowest vibration that adds 0.1 or more is at 230 cm⁻¹ (67% O and 27% Fe), and adds 0.22. The polar vibrations' mean frequency, weighted by what each adds and taken over inverse squares, is 420 cm⁻¹. That leaves out those under 230 cm⁻¹, which together add only 0.08.", "The lowest optical vibration's kinetic energy is 60% Fe, 27% O and 14% Si, and the highest one's 64% O and 35% Si.", "For comparison, the crystal was relaxed again and calculated wholly in PBEsol, with a U of 3.5 eV on Fe. Its volume there is 0.7% larger. Its gap on the k-mesh is then 2.71 eV. That gives a mean electronic permittivity of 3.44 and a static one of 6.66, with the lowest vibration at 116 cm⁻¹. That relaxation, and any run in PBEsol with phonons or Berry phases, count in this record's times, but not in its values.", "The remaining notes are on the crystal's structure and ground state.", "Another structure of this formula, one from the Materials Project in space group R3, lies 62 meV per atom below the crystal."]}, "run_times": {"this_property": ["r²SCAN+U finite-difference Γ-point phonons with their ground state (28 atoms, 32 k-points, spin-polarised): 5.3 min on 16 vCPUs (AMD EPYC).", "r²SCAN+U single point with Berry-phase polarisation, 43 runs (28 atoms, 36 k-points, spin-polarised): 9 to 20 s each on 16 vCPUs, summing to 10 min.", "HSE06 single point (28 atoms, 8 k-points, spin-polarised): 27 s on 16 vCPUs (AMD EPYC).", "HSE06 DFPT permittivity and Born charges with their ground state (28 atoms, 8 k-points, further k-points of its own for the field's response, spin-polarised): 3.9 min on 16 vCPUs (AMD EPYC).", "PBEsol+U single point (28 atoms, 32 k-points, spin-polarised): 13 s on 4 vCPUs (AMD EPYC).", "PBEsol+U single point (28 atoms, 120 k-points, spin-polarised): 17 s on 16 vCPUs (AMD EPYC).", "PBEsol+U relaxation (28 atoms, 32 k-points, spin-polarised, 4 steps): 13 s on 16 vCPUs (AMD EPYC).", "PBEsol+U single point with band energies, 2 runs (28 atoms, 120 k-points, spin-polarised): 23 s (bands at 18 k-points) and 43 s (bands at 92 k-points) on 16 vCPUs (AMD EPYC).", "PBEsol+U DFPT Γ-point phonons, permittivity and Born charges with their ground state (28 atoms, 48 k-points, further k-points of its own for the field's response, spin-polarised): 71 s on 16 vCPUs (AMD EPYC).", "Together these used 6.1 vCPU-hours."]}}